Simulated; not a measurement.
{"formula": "CrRhGeO6", "space_group": "P4_2nm", "property": "phonon spectrum", "method": {"name": "harmonic phonons by finite displacements in r²SCAN+U", "program": "The DFT code for the forces and phonopy 4.13 for the interpolation, with our own scripts for the force constants and sums", "known_error": "In our tests on crystals that r²SCAN makes magnetic metals, the highest optical frequency at Γ, without any longitudinal shift, was typically 4% from the measured one and at worst 19% (12 crystals), but it gave a stable ferromagnet (hcp Co) a large imaginary mode in two programs."}, "notes": ["The force constants are from frozen waves at 6 distinct wavevectors, on a superlattice that is at least 8 Å across.", "The electrons are smeared by 0.15 eV, which weakens any anomaly that comes from the Fermi surface.", "On a superlattice under 10 Å across the displacements may be off by 5% or more, since it has few of the long waves on which they rest.", "The sums over the modes are given whether or not the crystal survives to each temperature, and leave out anharmonicity, thermal expansion, the electrons' part and the spins' part.", "The forces are those of its calculated ferrimagnetic order at 0 K.", "The k-points can move a metal's low modes far: in our tests a denser mesh raised one by half in one metal, and made a large imaginary one real in another.", "An instability that the Fermi surface causes between the calculated wavevectors could be missed, as could a weak one to a uniform strain.", "The Debye temperature is that of a Debye spectrum with the same mean frequency, and can lie far from the usual one, which rests on the sound waves.", "The dispersion's lines are in the reciprocal axes of the conventional cell, and run from Γ up to the wave that doubles the primitive cell. A point with * is interpolated, which is least sure for the lowest branches, and can make a real mode imaginary. On a superlattice under 10 Å across, a low mode with * can be off by half or more, as one was in our test of HfVGe.", "The remaining notes are on the crystal's structure and ground state.", "r²SCAN+U can choose the wrong magnetic order, or give one to a crystal that really has none."], "caution": "Some of these results are doubtful; see the notes after them.", "values": {"has_imaginary_modes": false, "highest_frequency_cm-1": 783, "optical_frequencies_at_gamma_cm-1": [151, 152, 152, 183, 183, 212, 264, 264, 276, 286, 298, 302, 302, 317, 317, 329, 338, 356, 356, 365, 365, 381, 381, 385, 388, 415, 435, 493, 493, 534, 534, 548, 551, 551, 559, 562, 579, 579, 591, 591, 611, 611, 622, 655, 655, 657, 662, 726, 727, 771, 777], "frequencies_at_zone_boundary_cm-1": {"Z": [84, 84, 90, 90, 165, 165, 200, 200, 214, 214, 241, 241, 269, 269, 317, 317, 324, 324, 345, 345, 356, 356, 368, 368, 382, 382, 389, 389, 428, 428, 489, 489, 532, 532, 555, 555, 560, 560, 577, 577, 583, 583, 611, 611, 613, 613, 652, 652, 657, 657, 728, 728, 773, 773], "M": [123, 123, 166, 166, 168, 168, 194, 194, 235, 235, 249, 249, 305, 305, 308, 308, 311, 311, 326, 326, 336, 336, 345, 345, 359, 359, 387, 387, 420, 420, 494, 494, 537, 537, 546, 546, 560, 560, 561, 561, 581, 581, 589, 589, 628, 628, 656, 656, 663, 663, 722, 722, 768, 768], "A": [135, 135, 145, 145, 193, 193, 214, 218, 243, 248, 248, 249, 273, 273, 289, 289, 306, 310, 310, 311, 324, 327, 344, 347, 382, 384, 397, 397, 431, 431, 493, 493, 532, 534, 534, 544, 551, 559, 572, 572, 583, 583, 588, 592, 627, 627, 654, 662, 662, 667, 712, 727, 768, 768], "X": [152, 152, 188, 188, 193, 193, 202, 202, 213, 213, 227, 227, 264, 264, 289, 289, 322, 322, 332, 332, 348, 348, 364, 364, 378, 378, 387, 387, 418, 418, 500, 500, 527, 527, 545, 545, 567, 567, 580, 580, 587, 587, 613, 613, 638, 638, 656, 656, 673, 673, 725, 725, 768, 768], "R": [158, 158, 181, 181, 200, 200, 206, 206, 216, 216, 237, 237, 264, 264, 296, 296, 309, 309, 310, 310, 340, 340, 357, 357, 382, 382, 409, 409, 418, 418, 501, 501, 519, 519, 548, 548, 570, 570, 584, 584, 594, 594, 608, 608, 638, 638, 654, 654, 673, 673, 724, 724, 769, 769]}, "dispersion_cm-1": {"(ζ, 0, 0)": {"ζ = 0": [0, 0, 0, 151, 152, 152, 183, 183, 212, 264, 264, 276, 286, 298, 302, 302, 317, 317, 329, 338, 356, 356, 365, 365, 381, 381, 385, 388, 415, 435, 493, 493, 534, 534, 548, 551, 551, 559, 562, 579, 579, 591, 591, 611, 611, 622, 655, 655, 657, 662, 726, 727, 771, 777], "ζ = 1/4*": [85, 110, 132, 159, 171, 183, 191, 197, 199, 243, 243, 260, 264, 288, 303, 305, 315, 326, 335, 340, 347, 354, 357, 366, 373, 376, 387, 399, 410, 430, 497, 508, 516, 532, 543, 548, 559, 564, 573, 579, 584, 599, 608, 613, 614, 626, 652, 659, 663, 666, 724, 728, 769, 775], "ζ = 1/2": [152, 152, 188, 188, 193, 193, 202, 202, 213, 213, 227, 227, 264, 264, 289, 289, 322, 322, 332, 332, 348, 348, 364, 364, 378, 378, 387, 387, 418, 418, 500, 500, 527, 527, 545, 545, 567, 567, 580, 580, 587, 587, 613, 613, 638, 638, 656, 656, 673, 673, 725, 725, 768, 768]}, "(ζ, ζ, 0)": {"ζ = 0": [0, 0, 0, 151, 152, 152, 183, 183, 212, 264, 264, 276, 286, 298, 302, 302, 317, 317, 329, 338, 356, 356, 365, 365, 381, 381, 385, 388, 415, 435, 493, 493, 534, 534, 548, 551, 551, 559, 562, 579, 579, 591, 591, 611, 611, 622, 655, 655, 657, 662, 726, 727, 771, 777], "ζ = 1/4*": [84, 114, 164, 179, 190, 192, 196, 206, 210, 221, 238, 250, 264, 270, 297, 314, 318, 321, 326, 342, 343, 352, 356, 357, 370, 386, 388, 397, 404, 428, 496, 509, 525, 528, 543, 545, 557, 558, 576, 585, 588, 588, 594, 615, 620, 632, 651, 659, 665, 670, 721, 725, 759, 783], "ζ = 1/2": [123, 123, 166, 166, 168, 168, 194, 194, 235, 235, 249, 249, 305, 305, 308, 308, 311, 311, 326, 326, 336, 336, 345, 345, 359, 359, 387, 387, 420, 420, 494, 494, 537, 537, 546, 546, 560, 560, 561, 561, 581, 581, 589, 589, 628, 628, 656, 656, 663, 663, 722, 722, 768, 768]}, "(0, 0, ζ)": {"ζ = 0": [0, 0, 0, 151, 152, 152, 183, 183, 212, 264, 264, 276, 286, 298, 302, 302, 317, 317, 329, 338, 356, 356, 365, 365, 381, 381, 385, 388, 415, 435, 493, 493, 534, 534, 548, 551, 551, 559, 562, 579, 579, 591, 591, 611, 611, 622, 655, 655, 657, 662, 726, 727, 771, 777], "ζ = 1/4*": [44, 44, 85, 128, 128, 165, 200, 200, 220, 243, 250, 253, 253, 308, 311, 311, 320, 320, 326, 351, 351, 365, 367, 367, 378, 381, 381, 392, 421, 433, 491, 491, 533, 533, 554, 556, 556, 557, 566, 578, 578, 591, 599, 611, 611, 621, 654, 654, 656, 660, 728, 728, 771, 775], "ζ = 1/2": [84, 84, 90, 90, 165, 165, 200, 200, 214, 214, 241, 241, 269, 269, 317, 317, 324, 324, 345, 345, 356, 356, 368, 368, 382, 382, 389, 389, 428, 428, 489, 489, 532, 532, 555, 555, 560, 560, 577, 577, 583, 583, 611, 611, 613, 613, 652, 652, 657, 657, 728, 728, 773, 773]}}, "density_of_states": {"bin_width_cm-1": 40, "percent_of_modes": [0, 0, 1, 4, 6, 9, 5, 8, 10, 8, 5, 0, 4, 8, 11, 7, 7, 0, 4, 4]}, "mean_frequency_cm-1": 429, "mean_frequency_by_element_cm-1": {"Cr": 325, "Rh": 281, "Ge": 254, "O": 501}, "debye_temperature_of_the_mean_frequency_K": 824, "widest_gap_cm-1": 54, "branch_groups": [{"branches": 30, "range_cm-1": [0, 435], "kinetic_energy_percent": {"O": 45, "Ge": 19, "Cr": 18, "Rh": 18}}, {"branches": 16, "range_cm-1": [489, 638], "kinetic_energy_percent": {"O": 92}}, {"branches": 4, "range_cm-1": [649, 673], "kinetic_energy_percent": {"O": 94}}, {"branches": 2, "range_cm-1": [712, 728], "kinetic_energy_percent": {"O": 97}}, {"branches": 2, "range_cm-1": [758, 783], "kinetic_energy_percent": {"O": 97}}], "zero_point_energy_meV_per_atom": 79.8, "vibrational_free_energy_meV_per_atom": {"50 K": 80, "100 K": 79, "200 K": 74, "298 K": 63, "600 K": -5, "1000 K": -148}, "vibrational_entropy_J_per_K_mol_atoms": {"50 K": 0.3, "100 K": 2.1, "200 K": 8.0, "298 K": 14.0, "600 K": 28.2, "1000 K": 40.2}, "isochoric_heat_capacity_J_per_K_mol_atoms": {"50 K": 1.0, "100 K": 4.8, "200 K": 12.6, "298 K": 17.4, "600 K": 22.6, "1000 K": 24.0}, "isochoric_specific_heat_at_298_K_J_per_g_K": 0.485, "mean_on_site_force_constant_N_per_m": {"Cr": 371, "Rh": 608, "Ge": 323, "O": 262}, "rms_displacement_along_one_axis_at_298_K_Å": {"Cr": 0.051, "Rh": 0.045, "Ge": 0.053, "O": 0.064}, "rms_displacement_along_one_axis_at_0_K_Å": {"Cr": 0.034, "Rh": 0.027, "Ge": 0.033, "O": 0.05}, "rms_displacement_by_axis_at_298_K_Å": {"Cr": {"c": 0.047, "perpendicular to c": 0.053}, "Rh": {"c": 0.042, "perpendicular to c": 0.046}, "Ge": {"c": 0.049, "perpendicular to c": 0.055}, "O": {"c": 0.058, "perpendicular to c": 0.067}}}, "structure": {"cell": {"a": 4.442, "c": 8.922}, "sites": [["Cr", "2a", 0, 0, 0], ["Rh", "2a", 0, 0, 0.334], ["Ge", "2a", 0, 0, 0.6676], ["O", "4c", 0.1909, 0.1909, 0.8315], ["O", "4c", 0.1959, 0.1959, 0.5052], ["O", "4c", 0.2003, 0.2003, 0.1627]], "relaxed_in": "r²SCAN+U (U = 1 eV on Cr)", "starting_structure": "a calculated one from the Alexandria database"}, "ground_state": {"method": "r²SCAN+U", "program": "dft", "energy_above_hull_meV_per_atom": 31, "magnetic_order": "ferrimagnetic"}, "notes_on_the_results": {"notes": ["The zone's boundary is listed only where a wave doubles the cell. The softest mode there has 30% of its kinetic energy on Rh, 28% on O, 26% on Ge and 17% on Cr, and moves the atoms mostly perpendicular to c.", "It's calculated as a metal, without LO–TO splitting, so if the real crystal has a gap, the top of each band of modes may be too low.", "The remaining notes are on the crystal's structure and ground state.", "The crystal comes out as a metal with its U, which suits insulators: a U favours moments, and an order of charges or orbitals that would open a gap can be missed.", "The ground state leaves out spin–orbit coupling, which is strong on Rh, and can change or remove the moments, and with them the order and any gap."]}, "run_times": {"this_property": ["r²SCAN+U single point, 75 runs (spin-polarised): from 23 s (18 atoms, 288 k-points) to 2.5 min (36 atoms, 144 k-points) on 16 vCPUs, summing to 2.1 h.", "phonopy, phonon spectrum and thermal properties from given force constants (18 atoms): 2 s on 4 vCPUs (AMD EPYC).", "phonopy, phonon density of states from given force constants (18 atoms): 2 s on 4 vCPUs (AMD EPYC).", "phonopy, phonon dispersion from given force constants (18 atoms): 1 s on 4 vCPUs (AMD EPYC).", "Together these used 33 vCPU-hours."]}}